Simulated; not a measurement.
{"formula": "LiCaBiF6", "space_group": "P-31c", "property": "spin–orbit splittings at the band edges", "method": {"name": "r²SCAN with spin–orbit coupling", "program": "dft", "known_error": "In our tests on 11 semiconductors with no atom heavier than tellurium, r²SCAN's split-off energies were typically 5% under the measured ones (in Carrier and Wei, arXiv:cond-mat/0403409), while its gaps are usually too narrow, and its spin splittings have had only one test against measurement (Sakano et al., arXiv:1205.3005)."}, "notes": ["The bands, and so the gap, were made self-consistent with spin–orbit coupling, with no atom moved.", "The crystal has an inversion, which with time reversal keeps every level twofold, so no band's spins are split.", "Coordinates of k are in the reciprocal axes of the conventional cell.", "The remaining notes are on the crystal's structure and ground state.", "Without spin–orbit coupling, the gap in r²SCAN of a compound of Pb, Bi or Po can be far wider than the real one, as it is in PbTe and Bi₂Te₃.", "With spin–orbit coupling a gap in r²SCAN is usually too narrow, so it needn't be nearer the real one than the gap without."], "structure": {"cell": {"a": 5.468, "c": 9.953}, "sites": [["Li", "2c", "1/3", "2/3", 0.25], ["Ca", "2d", "2/3", "1/3", 0.25], ["Bi", "2b", 0, 0, 0], ["F", "12i", 0.0262, 0.3518, 0.1336]], "relaxed_in": "r²SCAN", "starting_structure": "a calculated one from the Alexandria database"}, "values": {"r²SCAN_gap_without_the_coupling_eV": 5.68, "r²SCAN_gap_with_the_coupling_eV": 4.67, "valence_top_at": "Γ", "conduction_bottom_at": "near k = (0.33, 0.33, 0.33)", "valence_spin_splitting_meV": 0, "valence_spin_splitting_coefficient_α_eV_Å": 0, "conduction_spin_splitting_meV": 0, "conduction_spin_splitting_coefficient_α_eV_Å": 0}, "ground_state": {"method": "r²SCAN", "program": "dft", "energy_above_hull_meV_per_atom": 79, "magnetic_order": "none"}, "notes_on_the_results": {"notes": ["Without the coupling, neither edge is a threefold level that lies clear of the other bands, so no split-off energy is given."]}, "run_times": {"this_property": ["r²SCAN+SOC single point with band energies (18 atoms, 48 k-points, with a search for the band edges over many further k-points): 14 s on 16 vCPUs (Intel Xeon)."]}}